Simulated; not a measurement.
{"material": "amorphous Si₃₉C₂₉H₁₈N₁₄ at 1.949 g/cm³", "family": "covalent amorphous films", "design": {"base": "Si", "second": "H", "second_percent": 18, "third": "N", "third_percent": 14, "fourth": "C", "fourth_percent": 29, "packing": 76}, "nominal_atomic_percent": {"C": 29.0, "H": 18.0, "N": 14.0, "Si": 39.0}, "method": "One cell of this glass, which learned potentials quenched from the melt and DFT then relaxed. One cell's values scatter about the glass's. Springs hindered gas molecules from forming while it was hot, and where there is Si they also hinder any O from bonding to C or H. The density is an input. So fast a quench leaves far more dangling bonds than a real film has, and the composition may really crystallise or unmix. VASP then calculated the cells in r²SCAN+rVV10 at one k-point, without spin. A cell counts as relaxed if no force is over 0.15 eV/Å. A learned potential proposes how the ions follow a strain or a field, and directions in which it slides are pinned. That can leave one cell's modulus a fifth too high. The moduli are Voigt's averages, an upper bound. Neighbours are counted within 0.4 Å of the sum of their covalent radii but not across four-membered rings, and their means are over the atoms other than hydrogen. The mean bond length averages each kind of bond's median, and leaves out bonds to hydrogen. The formation energy is from the elements' crystals and molecules, whose runs had their own cutoff and k-meshes, with no correction. The electrons' responses are plain r²SCAN's. The spectrum is of independent electrons on a finer mesh, with the empty bands raised by HSE06's shift. The index is at 633 nm, from ε∞ in a finite field, with that spectrum's dispersion. A defect's absorption can pull a cell's index below √ε∞.", "check_against_measurements": {"summary": "Against measurements on deposited films, at their measured densities, this method's mean error, and its root-mean-square error in a change, were: Young's modulus 15% high and 31% (9 cases, and 4 with no value); index 31% high and 76% (10 cases, and 7 with no value); dielectric constant κ 4% low and 23% (13 cases, and 1 with no value). Over amorphous materials of all sorts, they were 1% high and 2% for 50 bond lengths, and 1% high and 13% for 53 coordination numbers. The index did no better than predicting no change. No formation energy or thermal conductivity was compared.", "properties": {"Young's modulus": {"bar": "missed, with an error in a change of 31%, against a bar of 22% and 143% for predicting no change", "least_change_taken_as_resolved": "37%"}, "dielectric constant κ": {"bar": "missed, with an error in a change of 23%, against a bar of 15% and 40% for predicting no change", "least_change_taken_as_resolved": "27%"}, "mean bond length": {"bar": "missed, with an error in a change of 2.7% among films, against a bar of 2% and 22% for predicting no change", "least_change_taken_as_resolved": "4%"}, "mean coordination number": {"bar": "missed, with an error in a change of 13% (15% among films), against a bar of 10% and 69% for predicting no change", "least_change_taken_as_resolved": "17%"}}, "failed": {"refractive index": "an error in a change of 76%, against a bar of 3.5% and 18% for predicting no change"}}, "atoms_in_the_cell": {"C": 33, "H": 20, "N": 16, "Si": 44}, "density_g_per_cm3": 1.949, "youngs_modulus_gpa": 119.699, "mean_coordination": 3.753, "mean_bond_length_angstrom": 1.862, "formation_energy_ev_per_atom": -0.102, "pressure_gpa": -4.89, "bulk_modulus_gpa": 59.387, "shear_modulus_gpa": 51.414, "hse06_gap_between_levels_at_gamma_ev": 0.566, "failures": ["It gave no response to a field. Its gap in r²SCAN is under 0.25 eV, which is too narrow for a finite field."], "structure_from_the_learned_potential": {"cubic_cell_side_angstrom": 11.693, "positions_angstrom": {"C": [[6.508, 6.894, 2.907], [10.348, 9.885, 3.986], [11.273, 8.956, 1.071], [4.041, 10.334, 1.349], [9.115, 5.329, 4.007], [6.591, 5.966, 11.526], [3.656, 1.386, 11.635], [1.082, 0.527, 0.939], [4.659, 3.32, 2.214], [6.685, 9.903, 2.326], [6.452, 4.42, 4.838], [4.125, 9.202, 3.993], [2.485, 7.65, 8.334], [4.818, 5.905, 6.944], [9.513, 3.974, 4.808], [7.313, 7.085, 8.738], [8.463, 9.493, 7.388], [3.931, 4.87, 9.78], [4.686, 8.864, 1.064], [1.965, 3.739, 0.811], [6.402, 1.035, 1.194], [3.961, 10.404, 9.878], [2.433, 5.465, 3.367], [6.831, 9.566, 10.24], [5.518, 3.027, 7.723], [9.25, 8.855, 4.245], [3.504, 6.014, 0.575], [9.282, 6.615, 1.616], [6.644, 10.559, 5.228], [1.485, 11.195, 0.164], [5.602, 8.794, 7.511], [5.051, 0.606, 3.868], [7.755, 3.796, 1.602]], "H": [[11.156, 4.234, 11.445], [9.189, 1.421, 1.673], [10.713, 6.962, 10.908], [9.955, 4.184, 5.786], [9.533, 8.549, 9.853], [1.344, 5.45, 10.391], [0.142, 9.621, 10.159], [10.391, 9.568, 0.817], [3.813, 8.521, 4.789], [2.524, 8.06, 7.324], [1.806, 4.869, 6.021], [9.242, 10.265, 7.343], [0.796, 3.442, 4.375], [3.215, 6.11, 3.81], [1.452, 7.374, 8.557], [4.275, 6.476, 6.172], [3.399, 1.829, 10.662], [10.011, 7.397, 6.42], [5.889, 0.532, 10.368], [10.083, 0.351, 5.771]], "N": [[6.28, 11.608, 7.952], [10.79, 3.85, 2.242], [0.42, 6.123, 1.244], [11.228, 1.189, 3.626], [8.412, 0.01, 3.785], [11.619, 7.528, 3.525], [2.225, 8.114, 2.192], [2.378, 1.61, 2.845], [1.314, 10.473, 3.191], [7.311, 2.286, 3.562], [3.669, 3.26, 5.019], [7.334, 1.699, 5.974], [7.453, 7.133, 5.762], [4.557, 7.425, 9.876], [2.213, 8.474, 11.149], [5.934, 3.165, 10.954]], "Si": [[3.92, 2.124, 3.578], [8.828, 8.215, 6.014], [5.897, 8.326, 9.231], [10.922, 2.954, 3.703], [6.349, 7.162, 7.087], [1.209, 6.766, 2.651], [5.459, 3.872, 9.372], [3.371, 11.218, 11.415], [0.225, 4.419, 1.005], [9.886, 7.098, 3.463], [7.813, 10.047, 3.767], [6.712, 10.132, 6.998], [8.28, 8.711, 9.103], [7.384, 7.014, 1.256], [7.784, 3.134, 5.04], [5.571, 11.392, 2.045], [7.819, 1.888, 1.897], [2.538, 4.897, 11.068], [2.251, 4.227, 4.76], [0.981, 0.475, 2.816], [10.801, 7.165, 0.679], [7.281, 6.067, 4.384], [6.957, 0.709, 4.548], [7.211, 5.571, 9.712], [9.235, 4.819, 2.217], [3.16, 7.813, 0.766], [7.149, 4.22, 11.63], [3.8, 6.295, 8.54], [11.672, 9.266, 2.959], [0.818, 9.485, 11.475], [3.2, 8.766, 9.731], [6.315, 3.734, 2.993], [3.305, 4.662, 1.869], [4.837, 6.081, 11.035], [6.56, 9.099, 0.498], [2.284, 1.935, 1.061], [5.672, 11.015, 9.58], [10.048, 11.67, 4.333], [6.356, 1.512, 7.364], [5.217, 2.17, 0.523], [5.515, 8.449, 2.774], [5.104, 4.098, 6.203], [4.972, 10.672, 4.649], [2.817, 9.682, 2.734]]}}, "structure_relaxed_by_dft": {"cubic_cell_side_angstrom": 11.693, "positions_angstrom": {"C": [[6.548, 6.937, 2.938], [10.309, 9.843, 3.895], [11.244, 8.933, 1.017], [4.015, 10.341, 1.367], [9.125, 5.316, 4.016], [6.57, 5.972, 11.563], [3.64, 1.4, 11.635], [1.053, 0.527, 0.937], [4.644, 3.324, 2.203], [6.659, 9.913, 2.334], [6.456, 4.424, 4.818], [4.106, 9.195, 4.011], [2.498, 7.669, 8.314], [4.833, 5.92, 6.938], [9.531, 3.977, 4.837], [7.325, 7.099, 8.746], [8.496, 9.512, 7.378], [3.932, 4.879, 9.797], [4.67, 8.867, 1.059], [1.946, 3.74, 0.809], [6.373, 1.035, 1.202], [3.974, 10.42, 9.883], [2.418, 5.451, 3.377], [6.846, 9.568, 10.264], [5.554, 3.052, 7.727], [9.291, 8.869, 4.218], [3.472, 6.02, 0.58], [9.274, 6.606, 1.623], [6.635, 10.567, 5.237], [1.501, 11.19, 0.162], [5.634, 8.803, 7.522], [5.047, 0.621, 3.872], [7.744, 3.794, 1.601]], "H": [[11.131, 4.211, 11.446], [9.179, 1.386, 1.635], [10.679, 6.905, 10.891], [9.984, 4.176, 5.819], [9.568, 8.536, 9.834], [1.317, 5.454, 10.379], [0.143, 9.69, 10.14], [10.356, 9.541, 0.765], [3.789, 8.506, 4.801], [2.558, 8.074, 7.299], [1.774, 4.832, 6.048], [9.287, 10.274, 7.328], [0.781, 3.43, 4.39], [3.223, 6.091, 3.804], [1.457, 7.405, 8.526], [4.29, 6.506, 6.17], [3.383, 1.849, 10.66], [10.062, 7.432, 6.331], [5.926, 0.544, 10.404], [10.181, 0.203, 5.813]], "N": [[6.31, 11.611, 7.978], [10.782, 3.84, 2.261], [0.398, 6.106, 1.26], [11.215, 1.203, 3.661], [8.431, 11.687, 3.821], [11.621, 7.529, 3.517], [2.184, 8.125, 2.179], [2.361, 1.605, 2.853], [1.281, 10.454, 3.195], [7.324, 2.272, 3.554], [3.68, 3.276, 5.019], [7.337, 1.702, 5.974], [7.485, 7.13, 5.774], [4.562, 7.43, 9.881], [2.203, 8.471, 11.129], [5.919, 3.175, 10.971]], "Si": [[3.903, 2.136, 3.577], [8.83, 8.218, 6.033], [5.922, 8.314, 9.256], [10.91, 2.959, 3.726], [6.362, 7.159, 7.102], [1.215, 6.743, 2.652], [5.474, 3.898, 9.39], [3.366, 11.233, 11.414], [0.212, 4.4, 1.006], [9.894, 7.062, 3.449], [7.753, 10.071, 3.801], [6.733, 10.154, 7.012], [8.297, 8.721, 9.102], [7.388, 7.012, 1.247], [7.79, 3.131, 5.038], [5.541, 11.396, 2.064], [7.813, 1.888, 1.878], [2.521, 4.912, 11.057], [2.272, 4.236, 4.783], [0.953, 0.478, 2.792], [10.783, 7.132, 0.66], [7.296, 6.067, 4.39], [6.944, 0.72, 4.553], [7.261, 5.571, 9.764], [9.213, 4.804, 2.22], [3.141, 7.817, 0.746], [7.187, 4.219, 11.591], [3.82, 6.312, 8.548], [0.019, 9.213, 2.85], [0.823, 9.507, 11.456], [3.218, 8.774, 9.724], [6.311, 3.73, 2.976], [3.282, 4.655, 1.861], [4.839, 6.07, 11.057], [6.552, 9.102, 0.486], [2.262, 1.936, 1.049], [5.691, 11.027, 9.606], [10.056, 11.684, 4.346], [6.373, 1.525, 7.384], [5.183, 2.204, 0.538], [5.487, 8.46, 2.785], [5.126, 4.112, 6.208], [4.944, 10.677, 4.671], [2.811, 9.676, 2.745]]}}, "run_times": ["melt and quenches on learned NEPs in LAMMPS, and an anneal on PET-MAD-S 1.6, 6 runs (112 to 113 atoms): 3,491 to 5,198 s each on 4 vCPUs (AMD EPYC, Intel Xeon).", "r²SCAN+rVV10 relaxation in VASP, 4 runs (112 to 113 atoms): 765 to 1,805 s each on 16 vCPUs (AMD EPYC, Intel Xeon).", "r²SCAN response to a field in VASP, with no result: 107 s on 16 vCPUs (AMD EPYC).", "r²SCAN+rVV10 elastic constants in VASP, 4 runs (112 to 113 atoms): 1,155 to 2,161 s each on 16 vCPUs (AMD EPYC, Intel Xeon).", "HSE06 levels in VASP, 3 runs (113 atoms): 103 to 152 s each on 16 vCPUs (AMD EPYC, Intel Xeon).", "r²SCAN optical spectrum in VASP, 3 runs (113 atoms): 536 to 656 s each on 16 vCPUs (AMD EPYC).", "r²SCAN response to a field in VASP, 2 runs (113 atoms): 2,469 to 2,622 s each on 16 vCPUs (AMD EPYC).", "r²SCAN response to a field in VASP (again, by damped steps, as the Born charges had missed their sum rule), 2 runs (113 atoms): 3,245 to 3,361 s each on 16 vCPUs (AMD EPYC).", "r²SCAN+rVV10 force constants in VASP, 2 runs (113 atoms): 1,372 to 2,251 s each on 16 vCPUs (AMD EPYC)."]}